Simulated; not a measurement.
{"formula": "Zr3Al", "space_group": "Pm-3m", "property": "relaxed structure and ground state", "method": {"name": "OFR2", "program": "VASP 6.6.1", "in_general": "The crystal is relaxed with density functional theory in VASP, a plane-wave PAW code, using OFR2, a meta-GGA functional that takes the density's Laplacian in place of the orbitals' kinetic energy, with spin. DFT starts from a learned potential's guess (PET-MAD or PET-OMat) where that lies near the starting structure, and from the starting structure too where the guess goes far. A few collinear magnetic orders are tried wherever a moment survives, and the relaxation keeps the starting symmetry unless such an order lowers it. All this is at 0 K, for perfectly ordered crystals, without zero-point energy, spin–orbit coupling, a Hubbard U or long-range dispersion forces. VASP gives the energies, forces and stresses, and our own optimiser moves the atoms and the cell, with the stress corrected for the finite cutoff. In our tests 14 of 17 magnets with up to four atoms gave a result, for 4 to 38 core-hours each, and most larger ones hadn't after three hours on 16 CPUs. Its stress missed its energy's slope by enough to move the volumes of elemental H, Mn and Fe by 4 to 5%, and its forces on Zr were noisy by up to 0.08 eV/Å. Two elements that it doesn't take here converged in it to energies that seem too low by over 0.1 eV per atom, and a compound could do the same.", "caveats": ["In our tests this functional took one or more elements, which it isn't run on, to energies that seem too low by over 0.1 eV per atom. A compound could do the same."]}, "structure": {"cell": {"a": 4.361}, "sites": [["Zr", "3c", 0, 0.5, 0.5], ["Al", "1a", 0, 0, 0]], "relaxed_in": "OFR2", "starting_structure": "a calculated one from the Materials Project", "before_relaxation": {"space_group": "Pm-3m", "cell": {"a": 4.377}, "sites": [["Zr", "3c", 0, 0.5, 0.5], ["Al", "1a", 0, 0, 0]]}}, "values": {"volume_Å3_per_atom": 20.73, "density_g_per_cm3": 6.02, "formation_energy_eV_per_atom": -0.303, "band_gap_eV": 0.0, "magnetic_order": "none"}, "notes_on_the_results": {"notes": ["Relaxed Zr₃Al: space group Pm-3m, 4 atoms in the primitive cell, 20.73 Å³ per atom, 6.02 g/cm³", "Neighbours: Zr has 8 Zr at 3.08 Å and 4 Al at 3.08 Å [cuboctahedron]. Al has 12 Zr at 3.08 Å [cuboctahedron].", "Formation energy: −0.303 eV per atom, from hcp Zr (space group P6_3/mmc) and fcc Al (space group Fm-3m).", "Magnetism: no moments. No lower state came from starting with parallel or opposed spins.", "Band gap (OFR2): none, so it is a metal. The density of states at the Fermi level, averaged over about 0.1 eV, is 0.72 per eV per atom."]}, "run_times": {"this_calculation": ["VASP, OFR2 single point, 7 runs (light settings): from 11 min (4 atoms, 54 k-points, spin-polarised) to 91 min (8 atoms, 216 k-points, spin-polarised) on 4 vCPUs, summing to 4.3 h.", "The learned potential PET-OMat, finite-difference Hessian to precondition DFT's relaxation, 2 runs (4 atoms): 8 to 13 s each on 4 vCPUs.", "VASP, OFR2 relaxation (4 atoms, 256 k-points, 5 steps): 13 min on 4 vCPUs (AMD EPYC).", "VASP, OFR2 relaxation (4 atoms, 1,372 k-points, 3 steps): 14 min on 16 vCPUs (AMD EPYC).", "VASP, OFR2 single point, with its SCF unconverged, 2 runs (8 atoms, 216 k-points, spin-polarised, light settings): 1.7 to 1.9 h each on 4 vCPUs (AMD EPYC).", "VASP, check of an input that wasn't run, unfinished: 2 s on 4 vCPUs (AMD EPYC).", "VASP, OFR2 single point with band energies (4 atoms, 9×9×9 k-mesh, bands at 68 k-points): 21 min on 4 vCPUs (AMD EPYC).", "Together these used 38 vCPU-hours."]}}